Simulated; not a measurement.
{"formula": "LaBi2Cu2O4Te2", "space_group": "I4/mmm", "property": "Bader charges", "method": {"name": "r²SCAN+rVV10, with Bader's analysis of the density", "program": "our DFT code", "known_error": "In our tests on over 100 crystals, our DFT code's and VASP's mean charges of an element differed by 0.01 e in the median, and by about 0.3 e at most, in perchlorates, where our DFT code's match a calculation with all the electrons."}, "notes": ["A Bader charge is not an oxidation state: in a salt it's usually smaller, and in an alloy it also counts how the atoms share the space.", "Our own script averages the atoms' charges, and gives any maximum of the density on a bond between two like atoms of a non-metal or metalloid to those atoms.", "Electrons between the atoms, as in an electride, count as an atom's unless the density has a maximum there.", "The values leave out spin–orbit coupling."], "values": {"mean_charges_e": {"La": 2.18, "Bi": 1.77, "Cu": 0.23, "O": -1.3, "Te": -0.5}, "mean_basin_volumes_Å3": {"La": 17.5, "Bi": 21.0, "Cu": 14.1, "O": 13.8, "Te": 32.8}}, "structure": {"cell": {"a": 3.977, "c": 26.357}, "sites": [["La", "2a", 0, 0, 0], ["Bi", "4e", 0, 0, 0.4029], ["Cu", "4d", 0, 0.5, 0.25], ["O", "8g", 0, 0.5, 0.0572], ["Te", "4e", 0, 0, 0.1865]], "relaxed_in": "r²SCAN+rVV10", "starting_structure": "a calculated one from the Open Quantum Materials Database"}, "ground_state": {"method": "r²SCAN+rVV10", "program": "our DFT code", "energy_above_hull_meV_per_atom": 0, "magnetic_order": "none"}, "run_times": {"this_property": ["Our DFT code, r²SCAN+rVV10 single point with Bader charges (11 atoms, 484 k-points): 45 s on 4 vCPUs (AMD EPYC)."]}}